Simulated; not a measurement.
{"formula": "SrAgBi", "space_group": "Pnma", "property": "Bader charges", "method": {"name": "r²SCAN+rVV10, with Bader's analysis of the density", "program": "our DFT code", "known_error": "In our tests on over 100 crystals, our DFT code's and VASP's mean charges of an element differed by 0.01 e in the median, and by about 0.3 e at most, in perchlorates, where our DFT code's match a calculation with all the electrons."}, "notes": ["A Bader charge is not an oxidation state: in a salt it's usually smaller, and in an alloy it also counts how the atoms share the space.", "Our own script averages the atoms' charges, and gives any maximum of the density on a bond between two like atoms of a non-metal or metalloid to those atoms.", "Electrons between the atoms, as in an electride, count as an atom's unless the density has a maximum there.", "The values leave out spin–orbit coupling."], "caution": "The crystal's structure or ground state is in some doubt; see the notes after the results.", "structure": {"cell": {"a": 8.206, "b": 4.921, "c": 8.519}, "sites": [["Sr", "4c", 0.0019, 0.25, 0.2141], ["Ag", "4c", 0.1866, 0.25, 0.5812], ["Bi", "4c", 0.279, 0.25, 0.9084]], "relaxed_in": "r²SCAN+rVV10", "starting_structure": "a calculated one from the Alexandria database"}, "values": {"mean_charges_e": {"Sr": 1.4, "Ag": -0.37, "Bi": -1.03}, "mean_basin_volumes_Å3": {"Sr": 20.6, "Ag": 25.8, "Bi": 39.6}}, "ground_state": {"method": "r²SCAN+rVV10", "program": "our DFT code", "energy_above_hull_meV_per_atom": 6, "magnetic_order": "none"}, "notes_on_the_results": {"notes": ["The remaining notes are on the crystal's structure and ground state.", "Started from a learned potential's guess instead, DFT relaxes the crystal into another form, with space group P6_3/mmc and 29.54 Å³ per atom, which is 6 meV per atom lower.", "The crystal lies 6 meV per atom above another structure of this formula, a measured one (COD 1509243) in space group P6_3/mmc.", "The ground state's bands, in r²SCAN+rVV10, touch or overlap only slightly, and that functional can close a real gap.", "Spin–orbit coupling takes the ground state's density of states at the Fermi level from 0.01 to 0.05 per eV per atom."]}, "run_times": {"this_property": ["Our DFT code, r²SCAN+rVV10 single point with Bader charges (12 atoms, 128 k-points): 27 s on 4 vCPUs (AMD EPYC)."]}}